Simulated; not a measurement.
{"formula": "CaVSiO5", "space_group": "C2/c", "property": "phonon spectrum", "method": {"name": "harmonic phonons by finite displacements in r²SCAN+U", "program": "Our DFT code for the forces and phonopy 4.13 for the interpolation, with our own scripts for the force constants and sums", "known_error": "In our tests of r²SCAN, 11 of 136 crystals with a measured structure had an imaginary mode, and in 7 crystals whose lowest mode was at 20i to 73i cm⁻¹, VASP's lay within 9 cm⁻¹ of it."}, "notes": ["The force constants are from frozen waves at 6 distinct wavevectors, on a superlattice that is at least 10 Å across.", "The LO–TO splitting is from Born charges and ε∞ found by perturbation theory in our DFT code with PBEsol+U, on the crystal as relaxed in PBEsol+U, with a U of 2.4 eV on V, so the longitudinal modes and the highest frequency are less sure than the rest.", "The optical frequencies at Γ are without the shift of the longitudinal modes.", "The zone's boundary is listed only where a wave doubles the cell.", "The dispersion's lines are in the reciprocal axes of the conventional cell, and run from Γ up to the wave that doubles the primitive cell. A point with * is interpolated, which is least sure for the lowest branches, and can make a real mode imaginary. At ζ = 0 the longitudinal modes have their shift for that direction.", "A negative frequency is an imaginary one.", "Wavevectors q are in the reciprocal axes of the conventional cell. After ≡ comes the shortest equivalent one.", "The remaining notes are on the crystal's structure and ground state.", "r²SCAN+U can choose the wrong magnetic order, or give one to a crystal that really has none.", "A U can give moments to a compound with one d electron that really has none, as it does the metal SrVO₃, and VO₂, whose ions really pair."], "caution": "Some of these results are doubtful; see the notes after them.", "values": {"has_imaginary_modes": true, "most_imaginary_frequency_cm-1": -207, "most_imaginary_at": "Γ", "highest_frequency_cm-1": 1014, "optical_frequencies_at_gamma_cm-1": [-207, 80, 113, 154, 175, 175, 196, 209, 231, 234, 264, 268, 292, 307, 311, 312, 324, 325, 334, 337, 357, 360, 362, 370, 419, 426, 450, 460, 475, 491, 530, 541, 550, 558, 560, 594, 747, 859, 861, 880, 882, 883, 906, 926, 982], "highest_longitudinal_frequency_at_gamma_cm-1": 1001, "frequencies_at_zone_boundary_cm-1": {"q = (1, 0, 0) ≡ (0, 1, 0)": [-197, 89, 96, 109, 159, 177, 180, 182, 194, 226, 237, 245, 252, 263, 266, 277, 279, 292, 303, 314, 322, 325, 330, 351, 353, 358, 364, 407, 446, 449, 466, 475, 505, 545, 549, 553, 557, 572, 605, 736, 873, 875, 879, 888, 889, 925, 961, 1014], "q = (1/2, 1/2, 0)": [-195, 84, 102, 114, 140, 158, 179, 182, 189, 208, 210, 226, 240, 246, 261, 274, 284, 292, 304, 310, 324, 325, 341, 360, 362, 380, 381, 415, 436, 459, 469, 482, 512, 530, 532, 554, 556, 563, 627, 769, 861, 870, 887, 889, 900, 911, 956, 1014], "q = (1/2, 1/2, 1/2)": [74, 98, 128, 148, 153, 160, 184, 205, 207, 211, 228, 236, 248, 249, 268, 268, 284, 306, 307, 334, 336, 342, 345, 351, 370, 373, 397, 409, 443, 456, 457, 476, 486, 534, 536, 552, 581, 590, 675, 731, 866, 872, 880, 882, 909, 910, 954, 1014], "q = (0, 0, 1/2)": [84, 84, 100, 100, 146, 146, 173, 173, 218, 218, 232, 232, 269, 269, 273, 273, 286, 286, 314, 314, 339, 339, 361, 361, 375, 375, 411, 411, 434, 434, 492, 492, 526, 526, 543, 543, 565, 565, 728, 728, 863, 863, 880, 880, 916, 916, 988, 988], "q = (1, 0, 1/2) ≡ (0, 1, 1/2)": [107, 107, 146, 146, 158, 158, 195, 195, 219, 219, 234, 234, 261, 261, 290, 290, 306, 306, 311, 311, 324, 324, 343, 343, 357, 357, 382, 382, 443, 443, 494, 494, 516, 516, 549, 549, 570, 570, 676, 676, 874, 874, 881, 881, 904, 904, 990, 990]}, "dispersion_cm-1": {"(ζ, 0, 0)": {"ζ = 0": [-206, 0, 0, 0, 80, 115, 154, 175, 175, 198, 209, 231, 255, 265, 268, 292, 307, 311, 312, 324, 325, 334, 337, 357, 362, 370, 419, 426, 448, 460, 468, 475, 500, 530, 541, 550, 560, 575, 594, 747, 861, 878, 880, 882, 906, 926, 982, 989], "ζ = 1/2*": [-195, 99, 105, 112, 126, 131, 190, 200, 201, 206, 209, 214, 238, 259, 260, 276, 285, 288, 301, 308, 338, 339, 346, 357, 363, 378, 382, 395, 429, 460, 462, 488, 498, 524, 527, 557, 563, 587, 608, 771, 855, 874, 887, 889, 905, 909, 977, 996], "ζ = 1": [-197, 89, 96, 109, 159, 177, 180, 182, 194, 226, 237, 245, 252, 263, 266, 277, 279, 292, 303, 314, 322, 325, 330, 351, 353, 358, 364, 407, 446, 449, 466, 475, 505, 545, 549, 553, 557, 572, 605, 736, 873, 875, 879, 888, 889, 925, 961, 1014]}, "(0, ζ, 0)": {"ζ = 0": [-207, 0, 0, 0, 80, 113, 154, 175, 175, 196, 209, 231, 234, 264, 269, 292, 307, 311, 317, 325, 334, 337, 351, 357, 360, 370, 400, 426, 450, 452, 475, 491, 510, 530, 543, 550, 558, 560, 611, 747, 859, 880, 881, 882, 883, 926, 982, 1001], "ζ = 1/2*": [-202, 52, 83, 103, 117, 166, 173, 189, 194, 208, 210, 233, 236, 241, 259, 259, 292, 300, 311, 327, 328, 336, 351, 353, 355, 369, 390, 431, 441, 442, 483, 485, 502, 533, 535, 555, 561, 568, 611, 740, 866, 875, 877, 886, 887, 929, 972, 1009], "ζ = 1": [-197, 89, 96, 109, 159, 177, 180, 182, 194, 226, 237, 245, 252, 263, 266, 277, 279, 292, 303, 314, 322, 325, 330, 351, 353, 358, 364, 407, 446, 449, 466, 475, 505, 545, 549, 553, 557, 572, 605, 736, 873, 875, 879, 888, 889, 925, 961, 1014]}, "(0, 0, ζ)": {"ζ = 0": [0, 0, 0, 80, 103, 154, 164, 175, 175, 209, 231, 233, 255, 268, 279, 292, 307, 311, 312, 324, 330, 334, 339, 357, 362, 370, 392, 419, 426, 460, 475, 491, 530, 541, 550, 556, 560, 594, 693, 747, 860, 861, 880, 882, 906, 926, 974, 982], "ζ = 1/4*": [48, 64, 87, 94, 126, 150, 156, 180, 202, 214, 222, 236, 260, 270, 271, 289, 295, 299, 306, 322, 335, 337, 349, 355, 373, 374, 404, 415, 419, 454, 470, 510, 524, 539, 545, 553, 566, 570, 705, 744, 862, 862, 879, 881, 911, 922, 980, 986], "ζ = 1/2": [84, 84, 100, 100, 146, 146, 173, 173, 218, 218, 232, 232, 269, 269, 273, 273, 286, 286, 314, 314, 339, 339, 361, 361, 375, 375, 411, 411, 434, 434, 492, 492, 526, 526, 543, 543, 565, 565, 728, 728, 863, 863, 880, 880, 916, 916, 988, 988]}}, "density_of_states": {"bin_width_cm-1": 100, "percent_of_modes": [4, 13, 20, 20, 10, 13, 2, 2, 9, 6, 1], "percent_imaginary": 0.7}, "mean_frequency_cm-1": null, "zero_point_energy_meV_per_atom": null, "vibrational_entropy_J_per_K_mol_atoms": null, "isochoric_heat_capacity_J_per_K_mol_atoms": null}, "structure": {"cell": {"a": 6.534, "b": 8.67, "c": 6.91, "beta": 113.41}, "sites": [["Ca", "4e", 0, 0.3318, 0.25], ["V", "4a", 0, 0, 0], ["Si", "4e", 0, 0.6822, 0.25], ["O", "4e", 0, 0.0637, 0.25], ["O", "8f", 0.1037, 0.2111, 0.6155], ["O", "8f", 0.1854, 0.4346, 0.911]], "relaxed_in": "r²SCAN+U (U = 1 eV on V)", "starting_structure": "a calculated one from the Materials Project"}, "ground_state": {"method": "r²SCAN+U", "program": "our DFT code", "energy_above_hull_meV_per_atom": 0, "magnetic_order": "antiferromagnetic", "kind_of_order_is_decided_in_this_method": false}, "notes_on_the_results": {"notes": ["There are imaginary modes at 3 of the 6 wavevectors that were calculated. The lowest calculated mode is 207i cm⁻¹ at Γ. It has 70% of its kinetic energy on V and 26% on O, and moves the atoms mostly along c. V moves furthest. So the crystal would distort at 0 K, unless zero-point motion prevents it. Heat can make such a structure stable, which harmonic phonons can't show.", "The sums over the modes don't count as values, since they need every mode to be real. With every imaginary mode, which is 0.7% of all, taken as a real one of the same size, the sums over the zone give a mean frequency of 435 cm⁻¹, a zero-point energy of 81.0 meV per atom, and at 298 K an entropy of 16.0 and a heat capacity of 17.4 J/(K·mol of atoms). The lowest gap in the spectrum runs from 780 to 851 cm⁻¹.", "The forces are those of its calculated antiferromagnetic order at 0 K.", "The remaining notes are on the crystal's structure and ground state.", "The magnetic order is undecided, since the lowest states are too close to rank with confidence.", "The gap depends on the order: in r²SCAN+U and on the same k-points, another state, with a net moment of 1.0 μB per formula unit, has a gap that is 0.28 eV narrower."]}, "run_times": {"this_property": ["Our DFT code, r²SCAN+U single point, 123 runs (spin-polarised): from 47 s to 3.4 min (both of those: 32 atoms, 180 k-points) on 16 vCPUs, summing to 4.0 h.", "Our DFT code, PBEsol+U single point, 2 runs (32 atoms, 24 k-points, spin-polarised): 20 to 22 s each on 4 vCPUs (AMD EPYC).", "Our DFT code, PBEsol+U single point, 2 runs (32 atoms, spin-polarised): 20 s (120 k-points) and 24 s (160 k-points) on 16 vCPUs.", "Our DFT code, PBEsol+U search for the lowest filling of the orbitals (32 atoms, 8 k-points, spin-polarised, light settings): 2.1 min on 4 vCPUs (AMD EPYC).", "Our DFT code, PBEsol+U relaxation (32 atoms, 48 k-points, spin-polarised, 5 steps): 21 s on 16 vCPUs (AMD EPYC).", "Our DFT code, PBEsol+U single point with band energies, 3 runs (32 atoms, 120 k-points, spin-polarised): from 19 s (bands at 10 k-points) to 48 s (bands at 126 k-points) on 16 vCPUs (AMD EPYC), summing to 90 s.", "Our DFT code, PBEsol+U DFPT permittivity and Born charges with their ground state (32 atoms, 72 k-points, further k-points of its own for the field's response, spin-polarised): 2.5 min on 16 vCPUs (AMD EPYC).", "phonopy, phonon spectrum and thermal properties from given force constants (16 atoms): 7 s on 4 vCPUs (AMD EPYC).", "phonopy, phonon density of states from given force constants (16 atoms): 4 s on 4 vCPUs (AMD EPYC).", "phonopy, phonon dispersion from given force constants (16 atoms): 2 s on 4 vCPUs (AMD EPYC).", "Together these used 65 vCPU-hours."]}}